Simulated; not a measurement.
{"formula": "Cs3LaPu2S6", "space_group": "C2/m", "property": "refractive index and optical absorption", "method": {"name": "r²SCAN+rVV10 by independent particles, moved to HSE06's gap, without excitons, local fields, phonons or spin–orbit coupling", "program": "dft", "known_error": "We have no test on magnets, and in our tests on 54 other crystals with direct gaps over 1.2 eV, it missed the refractive index measured below the gap by 3% on average."}, "notes": ["Spin–orbit coupling, which is left out, splits a partly filled f shell, and may change the gap and this spectrum markedly.", "The onsets share the error of HSE06's gap. We have no test on such magnets, and in our tests on four magnetic dioxides of actinides HSE06 missed the measured gap by 0.3 eV on average.", "The remaining notes are on the crystal's structure and ground state.", "A partly filled 5f shell has several states in r²SCAN, and a calculation can end in one that is up to 0.1 eV per atom above the lowest, with another gap and another ranking of the magnetic orders.", "r²SCAN puts the filled 5f levels of plutonium too high and the empty ones too low, so the real gap may be much wider than r²SCAN's.", "r²SCAN+rVV10 can choose the wrong magnetic order, or give one to a crystal that really has none."], "caution": "Some of these results are doubtful; see the notes after them.", "structure": {"cell": {"a": 7.337, "b": 12.626, "c": 8.369, "beta": 107}, "sites": [["Cs", "2a", 0, 0, 0], ["Cs", "4g", 0, 0.3351, 0], ["La", "2d", 0, 0.5, 0.5], ["Pu", "4h", 0, 0.1668, 0.5], ["S", "4i", 0.2211, 0, 0.6849], ["S", "8j", 0.2324, 0.3294, 0.6862]], "relaxed_in": "r²SCAN+rVV10", "starting_structure": "a calculated one from the Alexandria database"}, "values": {"refractive_index_at_long_wavelengths": 2.13, "electronic_permittivity": 4.54, "refractive_index_at_589_nm": 2.24, "refractive_index_at_589_nm_by_polarisation": {"nearly perpendicular to the ab plane": 2.1, "at 7° from a": 2.29, "along b": 2.32}, "birefringence_at_long_wavelengths": 0.146, "birefringence_at_589_nm": 0.215, "abbe_number": null, "onset_of_direct_absorption_at_1_per_μm_eV": 2.59, "onset_above_band_gap_eV": 0.6, "onset_of_direct_absorption_at_10_per_μm_eV": 3.76, "direct_absorption_at_589_nm_per_μm": 0, "efficiency_of_an_ideal_solar_cell_0.5_μm_thick_by_direct_absorption_percent": 8.1}, "ground_state": {"method": "r²SCAN+rVV10", "program": "dft", "energy_above_hull_meV_per_atom": 3, "magnetic_order": "ferromagnetic", "kind_of_order_is_decided_in_this_method": false}, "notes_on_the_results": {"notes": ["Every transition is moved up by 1.70 eV, which makes the least direct gap 2.45 eV, as in HSE06. The band gap in HSE06 is 2.00 eV, and without phonons nothing is absorbed between the two.", "The transition across r²SCAN+rVV10's least direct gap, at Γ, is forbidden or nearly so: its Kane energy 2|p|²/m is under 0.01 eV. The first transition at that point whose mean Kane energy is 1 eV or more lies 1.80 eV higher.", "Some polarisation reaches 1 per μm at 2.58 eV, and at 2.79 eV all of them do, a spread of 0.21 eV. The first polarisation lies at 30° from a and the last nearly perpendicular to the ab plane, 66° apart.", "Up to 9 eV, the mean ε₂, smoothed by 0.1 eV, has a peak of 4.9 at 6.6 eV.", "The mean index rises by 0.1521 from 656 to 486 nm, for an Abbe number of 8.2, which doesn't count, since the crystal absorbs at or near those wavelengths.", "Sunlight (AM1.5G) offers 14.6 mA/cm² above the band gap of 2.00 eV, of which a film 500 nm thick on a mirror, with no reflection at its front, absorbs 5.3 by direct transitions. With only the radiative loss of a perfect absorber with that gap, a film's efficiency would be 8.1%. With so indirect a gap a real film also absorbs with a phonon's help, as silicon does, and could be far more efficient. That is as uncertain as the absorption near the edge.", "The shift exceeds the gap that it corrects, so the strength of the absorption near the edge is uncertain. Where that absorption is strong, the index is uncertain too, even at long wavelengths. In a magnet one shift for all transitions is crude, and those within an ion's own shell, which colour many such crystals, are missing. With Pu, spin–orbit coupling could lower the edge by anything from almost nothing to about 1.2 eV, and no value from this spectrum is corrected for that. If p, d or f levels of Pu form a band edge, spin–orbit coupling mixes them, which can brighten a weak or forbidden transition, though not one that parity forbids, and can shrink the spread between polarisations. r²SCAN+rVV10 misplaces the f levels of La and Pu, so the transitions from or to them are unreliable.", "The remaining notes are on the crystal's structure and ground state.", "The ground state's moments on plutonium are the spins alone, without the orbital moments that spin–orbit coupling brings. The real moments on plutonium, and their order, may be quite different, or they may vanish.", "The magnetic order is undecided, since the lowest states are too close to rank with confidence.", "The gap depends on the order: in r²SCAN+rVV10 and on the same k-points, another state, with opposed spins and no net moment, has a gap that is 0.18 eV wider."]}, "run_times": {"this_property": ["HSE06 single point with band energies, 2 runs (12 atoms, 3×3×3 k-mesh, bands at 5 k-points, spin-polarised): 11 min each on 16 vCPUs (Intel Xeon).", "PBEsol+U single point, 2 runs (12 atoms, 8 k-points, spin-polarised): 24 to 52 s each on 4 vCPUs (Intel Xeon).", "PBEsol+U search for the lowest filling of the orbitals (12 atoms, 8 k-points, spin-polarised, light settings): 95 s on 4 vCPUs (Intel Xeon).", "r²SCAN+rVV10 single point with independent-particle optics, 2 runs (12 atoms, 120 k-points, spin-polarised): 2.8 min (1 k-point for the optics, 56 empty bands) and 15 min (101 empty bands, k·p interpolation between the k-points) on 16 vCPUs (Intel Xeon).", "Together these used 11 vCPU-hours."]}}